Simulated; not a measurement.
{"title": "the first reaction of F₂ near the Ge–Si dimer bond of (*Ge)(*Si)(*SiF)GeF, on Si₀.₅Ge₀.₅(100)-(2×1), with one F on each dimer atom, at site 5", "sort": "an etchant's first reaction at a bond", "process": "chemical etching, by neutral molecules or atoms in a vacuum, with no ions, light or solvent", "equation": "the surface + F₂(g) → F (on a further Ge50 and a further Si53) + F (on its neighbour Si55), with the surface's Ge50–Si53 parted", "notation": "A star marks an atom that is bound to the rest of the solid, a dot a dangling bond, and (g) one molecule or atom in the gas.", "surface": "Si₀.₅Ge₀.₅(100)-(2×1), with one F on each dimer atom. It was made from the H-ended face, with F in place of each H.", "molecules": ["F₂, fluorine"], "method": {"slab": "The slab was cut from the bulk crystal, with 7 atomic layers and an H-capped back. The lowest 2 layers and their H are held. For this record DFT relaxed all but the 32 held atoms of the slab's 80 (Ge₂₈Si₂₈H₁₆F₈), in a periodic cell of 11.07 by 11.07 Å at 90° (1.22 nm²) that is 25 Å high. The cell's sides and the held atoms' places were set beforehand, with our DFT code, another plane-wave PAW code.", "dft": "Plane-wave PAW DFT in VASP 6.6.1, with a cutoff of 500 eV, a 2×2 mesh of k-points shifted from Γ by 0.5 and 0.5 of a step, Gaussian smearing of 0.01 eV and a dipole correction. Each gas is one molecule in a box, at the same cutoff. The PAW datasets are VASP's F_GW_new, Ge_GW, Ge_d, H_GW and Si, whose projectors are applied in real space on slabs. Of an element's two, the one with the d shell as valence is for its atoms in the bonds that the search named, those that leave, those bound to N, O or F before the step, and a gas's. Structures were converged on r²SCAN+rVV10's own forces, to 0.03 eV/Å unless a doubt says otherwise, by our optimiser, in which a learned potential only chooses the next point. Each energy is then a single point from a fresh start, with its total moment held at a whole number. Where a closed shell on a slab had orbitals that polarise easily, or a narrow gap, a start with opposed moments was tried too, and a triplet if that won, if the gap was narrow or, in r²SCAN+rVV10, if one atom had filled and empty levels close together. A molecule with a small gap was tried at other total moments. Other methods began from r²SCAN+rVV10's moments, and on a slab kept an open shell's total. The lowest state is given, and that search can miss a lower one. The values in HSE06-D3(BJ), rev-vdW-DF2 and RPBE are such single points on r²SCAN+rVV10's structures, and not those methods' own minima or saddles. RPBE has no dispersion term, so can put a state that dispersion binds, as it does a large adsorbed molecule, far too high. Short launches in RPBE start each run, seed its spins, and print the charges of r²SCAN+rVV10's orbitals, which they then hold still. Their energies and forces, of which VASP can warn, aren't used. HSE06's exact exchange is on VASP's coarser grid (PRECFOCK = Fast), which by an estimate puts about 1% of such cases off by 0.02 to 0.05 eV, or over 10% of a small value.", "search": "Paths were searched with the potential PET-MAD (PET-MAD-S 1.6, learned from r²SCAN without spin), with D3(BJ) added. From 3 choices of reacting atoms it relaxed 80 poses with the bonds half made, tried to climb from 16 of them to saddles, and drove the bonds from 10 other starts, and found 10 paths, repeats included. The choices were of these sorts: end on; side on. 2 of the lowest paths were then tried in DFT. The record gives one that runs downhill from the gas if there is one, and otherwise the lowest, preferring those without side reactions. Each saddle has a negative curvature in DFT, and was followed down on both sides. A lower path, or another reaction altogether, may exist. Any barrier between the gas and the path's start wasn't searched for in DFT. Beside those counts, a second search from 40 new starts, with another learned potential, offered DFT no further path. Paths that begin after some other reaction were refused. DFT also relaxed an adsorbed form that an earlier search had met on this surface, for this step or another. That gave the adsorbed complex.", "zero_point_terms": "They are harmonic, from the vibrations of 10 atoms at and around the reacting bonds, with all the others held. DFT's are from central differences of 0.03 Å, which soften the turning of an X–H, so that a free H₂'s or HF's reads up to about 200i cm⁻¹. "}, "known_errors": ["Where 17 saddles from the same search were set against experiments, mostly for small molecules on silicon and metals, r²SCAN+rVV10's energy from the gas was off by 0.38 eV on average (70% of their mean size), and too low in 16. Against seven measured activation energies of eliminations from silanes, halodisilanes and germanes in the gas, r²SCAN+rVV10 with zero-point terms was off by 0.18 eV on average (8%), and missed our mark on the changes between like reactions (0.28 eV off, or about 100% of their mean size). On those molecules ωB97M-V (7%) and CCSD(T) (5%) met our marks. The highest step of one atom's removal didn't predict the measured activation energies of eight whole etches of Si and SiO₂, and missed our mark. Three of those, all by halogens or their atoms, had a stage for which no path to a stable product was found, and the other five were off by 0.8 eV on average (about 80%). These checks, and any counts of repeated searches, are from calculations in our DFT code, another code. The quickest 26 of 28 steps that were searched afresh in both codes had the same sort of outcome, though in one a search found only a part of the path. Their r²SCAN+rVV10 barriers and other energies differed by a mean 0.018 eV (under 2%), and by at most 0.05 eV but for two reaction energies (0.13 and 0.28 eV), whose searches probably found different products. The other 2 weren't compared.", "In a random 44 steps with a whole barrier, a harder search from another seed moved that by a mean 0.04 eV (3%), and lowered no highest saddle by over 0.05 eV, but in two it found only a barrier 0.3 or 0.5 eV (5 or 48%) higher. Of eight with a partial or stray path, it lowered one by 1.05 eV (75% of those barriers' mean). Of 11 with no barrier, it gave a saddle in one. ", "Energies are electronic ones, extrapolated to no smearing, with no zero-point, thermal or entropy terms and no spin–orbit coupling. They hold for this slab and coverage, and the slab's size wasn't varied for this case.", "Only this bond was searched, so the etchant may react more easily at another. "], "doubts": ["The alloy is one random arrangement, with each layer half Ge and every dimer Si–Ge, whereas Ge gathers at a real face.", "Some of these results are doubtful; see the notes after them."], "reacting_bonds": {"mechanism_searched": "A search for the cleavage of just this bond found no path from the whole etchant and surface. So this one asked only for one F–F bond's parting beside it, and the equation tells what followed.", "how_the_search_began": "side on", "bonds_to_break": ["F81–F82"], "pairs_that_the_search_drew_together": ["Ge54–F81", "Si55–F82"], "bonds_free_to_break_or_stay": ["Ge54–Si55"]}, "outcome": "One saddle was found on the path.", "values": [{"quantity": "barrier", "definition": "The energy of the saddle less that of the adsorbed complex. The path itself starts 0.06 eV above the latter, and no barrier between those two was calculated.", "eV": {"r²SCAN+rVV10": 0.12, "HSE06-D3(BJ)": 0.02, "rev-vdW-DF2": 0.12, "RPBE": -0.01}, "agreement": "The slab's 3 methods with dispersion span 0.10 eV, or 83% of r²SCAN+rVV10's value.", "zero_point_term_to_add_eV": {"r²SCAN+rVV10": -0.01}}, {"quantity": "saddle's energy from the gas", "definition": "The energy of the saddle less that of the reactants apart. It's negative where the saddle lies below the gas's level.", "eV": {"r²SCAN+rVV10": -0.17, "HSE06-D3(BJ)": -0.04, "rev-vdW-DF2": -0.11, "RPBE": 0.13}, "agreement": "The slab's 3 methods with dispersion agree on the sign, and span 0.13 eV, or 76% of r²SCAN+rVV10's value. RPBE, without dispersion, has the opposite sign to r²SCAN+rVV10.", "zero_point_term_to_add_eV": {"r²SCAN+rVV10": 0.01}}, {"quantity": "reverse barrier", "definition": "The energy of the saddle less that of the path's end.", "eV": {"r²SCAN+rVV10": 6.54, "HSE06-D3(BJ)": 6.33, "rev-vdW-DF2": 6.29, "RPBE": 5.89}, "agreement": "The slab's 3 methods with dispersion span 0.25 eV, or 4% of r²SCAN+rVV10's value.", "zero_point_term_to_add_eV": {"r²SCAN+rVV10": -0.04}}, {"quantity": "largest rise", "definition": "Each method's own largest rise from one state to a later one, between the reactants and the products, among the states that it calculated. In r²SCAN+rVV10 it's from the adsorbed complex to the saddle.", "eV": {"r²SCAN+rVV10": 0.12, "HSE06-D3(BJ)": 0.02, "rev-vdW-DF2": 0.12, "RPBE": 0.13}, "agreement": "The slab's 3 methods with dispersion span 0.10 eV, or 83% of r²SCAN+rVV10's value.", "zero_point_term_to_add_eV": {"r²SCAN+rVV10": -0.01}}, {"quantity": "adsorption energy", "definition": "The energy of the adsorbed complex less that of the reactants apart. It's negative where the gas binds, before it reacts. Only places near the reacting sites were searched.", "eV": {"r²SCAN+rVV10": -0.29, "HSE06-D3(BJ)": -0.06, "rev-vdW-DF2": -0.23, "RPBE": 0.13}, "agreement": "The slab's 3 methods with dispersion agree on the sign, and span 0.23 eV, or 79% of r²SCAN+rVV10's value. RPBE, without dispersion, has the opposite sign to r²SCAN+rVV10.", "zero_point_term_to_add_eV": {"r²SCAN+rVV10": 0.02}}, {"quantity": "reaction energy", "definition": "The energy of the path's end less that of the reactants apart. It's negative where the step releases energy. The product is the minimum in which this path ends, and may not be the lowest.", "eV": {"r²SCAN+rVV10": -6.71, "HSE06-D3(BJ)": -6.37, "rev-vdW-DF2": -6.39, "RPBE": -5.76}, "agreement": "The slab's 3 methods with dispersion agree on the sign, and span 0.34 eV, or 5% of r²SCAN+rVV10's value. RPBE, without dispersion, has the same sign as r²SCAN+rVV10.", "zero_point_term_to_add_eV": {"r²SCAN+rVV10": 0.05}}], "rate_constants": {"about": "log₁₀ of rates in s⁻¹ over one saddle at one site, by harmonic transition-state theory. Each takes its method's energies, and r²SCAN+rVV10's quantum vibrations of the atoms that the zero-point terms cover, with those under 50 cm⁻¹ raised to that. The spread is that of the methods with dispersion. It isn't the whole error, since tunnelling, other paths, anharmonic motion and the other atoms' entropy are left out. None is given where a barrier is too low for the theory, or from a molecule that the method binds by under 3kT. They haven't been checked against measurements, and aren't rates of growth or etching.", "tables": [{"of": "From the gas over the saddle. It's for a free site and an ideal gas at 1 Torr, and holds while adsorbed molecules mostly desorb again. None is given where they would mostly fill the site.", "rates": [{"celsius": 25, "log10_per_second": {"r²SCAN+rVV10": null, "HSE06-D3(BJ)": 3.6, "rev-vdW-DF2": 4.6, "RPBE": 0.7}}, {"celsius": 250, "log10_per_second": {"r²SCAN+rVV10": 4.9, "HSE06-D3(BJ)": 3.6, "rev-vdW-DF2": 4.2, "RPBE": 2.0}, "spread_in_decades": 1.3}, {"celsius": 600, "log10_per_second": {"r²SCAN+rVV10": 4.5, "HSE06-D3(BJ)": 3.8, "rev-vdW-DF2": 4.2, "RPBE": 2.8}, "spread_in_decades": 0.7}]}, {"of": "From the adsorbed complex over the saddle. The molecule can desorb instead, so this doesn't rank gases by how readily they react.", "rates": [{"celsius": 25, "log10_per_second": {"r²SCAN+rVV10": 10.9, "HSE06-D3(BJ)": null, "rev-vdW-DF2": 10.9, "RPBE": null}}, {"celsius": 250, "log10_per_second": {"r²SCAN+rVV10": 11.8, "HSE06-D3(BJ)": null, "rev-vdW-DF2": 11.8, "RPBE": null}}, {"celsius": 600, "log10_per_second": {"r²SCAN+rVV10": 12.3, "HSE06-D3(BJ)": null, "rev-vdW-DF2": null, "RPBE": null}}]}, {"of": "Backwards from the path's end over the saddle. ", "rates": [{"celsius": 25, "log10_per_second": {"r²SCAN+rVV10": -96.3, "HSE06-D3(BJ)": -92.6, "rev-vdW-DF2": -92.0, "RPBE": -85.2}, "spread_in_decades": 4.3}, {"celsius": 250, "log10_per_second": {"r²SCAN+rVV10": -48.7, "HSE06-D3(BJ)": -46.6, "rev-vdW-DF2": -46.2, "RPBE": -42.4}, "spread_in_decades": 2.5}, {"celsius": 600, "log10_per_second": {"r²SCAN+rVV10": -23.4, "HSE06-D3(BJ)": -22.2, "rev-vdW-DF2": -21.9, "RPBE": -19.6}, "spread_in_decades": 1.5}]}]}, "notes": ["In the potential, 10 of the 10 paths that were found reached the product with no saddle."], "states": {"about": "All of these are r²SCAN+rVV10's, unless a key names another method. An atom's number is its place in the cell, and a bonded neighbour is any atom within about 1.3 times the sum of the covalent radii, which at a saddle can be a mere contact. Energies count from the surface before the step, with any arriving gas far away. An imaginary wavenumber is from DFT's curvature along a direction that the optimiser's model gave, so its size is roughly a lower limit. A slab's gap and edges are those of the whole thin slab at its k-points, surface states and underside included, so they aren't the material's own. Those points omit Γ, so they can overstate even the slab's gap, and serve only to compare states. Where a molecule has no bound empty level, its LUMO is a state of its box. The dipole is the whole cell's, and is positive where its positive end is on top. Bader's charges are left out where their basins were doubtful, and on a slab with covalent bonds between like atoms, where their signs can mislead. Hirshfeld's are on another scale, and are usually several times smaller. ", "in_order": [{"state": "the surface before the step", "is": "a minimum", "lengths_Å": {"Ge54–Si55": 2.47}, "bonded_neighbours_Å": {"Ge54": "F78 1.75, Si43 2.40, Si55 2.47, Ge46 2.44", "Si55": "F79 1.60, Si47 2.35, Si48 2.36, Ge54 2.47"}, "hirshfeld_charges_e": {"Ge54": 0.19, "Si55": 0.21}, "gap_eV": {"r²SCAN+rVV10": 1.41, "HSE06-D3(BJ)": 1.82}, "band_edges_from_the_vacuum_eV": {"r²SCAN+rVV10": {"highest_filled": -7.05, "lowest_empty": -5.64}, "HSE06-D3(BJ)": {"highest_filled": -7.38, "lowest_empty": -5.55}}, "dipole_e_Å": -1.4}, {"state": "the arriving gas", "is": "a molecule of F₂", "lengths_Å": {"F81–F82": 1.4}, "bonded_neighbours_Å": {"F81": "F82 1.40", "F82": "F81 1.40"}, "hirshfeld_charges_e": {"F81": 0.0, "F82": 0.0}, "homo_lumo_gap_eV": {"r²SCAN+rVV10": 4.66, "HSE06-D3(BJ)": 7.13}}, {"state": "the adsorbed complex", "is": "a minimum off the path, the lowest that was found with the gas whole, which may lie at another site", "energy_eV": -0.29, "lengths_Å": {"F81–F82": 1.42, "F81–F78": 2.38, "F82–F80": 2.39}, "bonded_neighbours_Å": {"F78": "Ge54 1.76", "F80": "Ge56 1.76", "F81": "F82 1.42", "F82": "F81 1.42"}, "hirshfeld_charges_e": {"F78": -0.22, "F80": -0.22, "F81": 0.01, "F82": 0.01}, "gap_eV": {"r²SCAN+rVV10": 0.98, "HSE06-D3(BJ)": 1.82}, "dipole_e_Å": -1.39}, {"state": "the path's start", "is": "a minimum", "energy_eV": -0.23, "lengths_Å": {"F81–F82": 1.42, "Ge54–F81": 3.06, "Si55–F82": 3.6, "Ge54–Si55": 2.48}}, {"state": "the saddle", "is": "a saddle", "energy_eV": -0.17, "lengths_Å": {"F81–F82": 1.4, "Ge54–F81": 3.24, "Si55–F82": 4.0, "Ge54–Si55": 2.48}, "bonded_neighbours_Å": {"Ge54": "F78 1.75, Si43 2.39, Si55 2.48, Ge46 2.44", "Si55": "F79 1.60, Si47 2.35, Si48 2.36, Ge54 2.48", "F81": "F82 1.40", "F82": "F81 1.40"}, "hirshfeld_charges_e": {"Ge54": 0.18, "Si55": 0.2, "F81": 0.03, "F82": 0.03}, "gap_eV": {"r²SCAN+rVV10": 1.03, "HSE06-D3(BJ)": 1.81}, "dipole_e_Å": -1.34}, {"state": "the path's end", "is": "a minimum", "energy_eV": -6.71, "lengths_Å": {"F81–F82": 2.92, "Ge54–F81": 4.34, "Si55–F82": 1.65, "Ge54–Si55": 2.49}, "bonded_neighbours_Å": {"Ge54": "F78 1.75, Si43 2.39, Si55 2.49, Ge46 2.46", "Si55": "F79 1.60, F82 1.65, Si47 2.37, Si48 2.60, Ge54 2.49", "F81": "Si53 1.68, Ge50 2.15", "F82": "Si55 1.65"}, "hirshfeld_charges_e": {"Ge54": 0.2, "Si55": 0.27, "F81": -0.1, "F82": -0.2}, "gap_eV": {"r²SCAN+rVV10": 1.22, "HSE06-D3(BJ)": 1.63}, "dipole_e_Å": -1.41, "other_bonds_since_the_reactants": "Ge50–F81 and Si53–F81 formed, and Ge50–Si53 parted"}]}, "structures": {"about": "Positions in Å of the reacting groups and the atoms that hold them, with the vacuum along +z. The minima and saddles are r²SCAN+rVV10's. The slab is periodic in its plane, so two bonded atoms may be printed a cell apart.", "the path's start": "Si43 4.12 9.77 13.82; Ge46 1.30 6.95 13.98; Si47 -1.30 9.64 13.96; Si48 1.43 12.36 13.83; Ge50 -2.29 7.77 15.08; Si53 -0.54 6.03 15.18; Ge54 2.29 8.89 15.08; Si55 0.51 10.61 15.11; F78 2.91 8.52 16.68; F79 0.16 11.07 16.60; F81 0.69 8.32 17.63; F82 -0.73 8.35 17.63", "the saddle": "Si43 4.12 9.77 13.83; Ge46 1.30 6.95 13.97; Si47 -1.30 9.64 13.95; Si48 1.42 12.37 13.82; Ge50 -2.27 7.77 15.09; Si53 -0.53 6.02 15.17; Ge54 2.27 8.89 15.08; Si55 0.50 10.62 15.11; F78 2.80 8.49 16.70; F79 0.15 11.09 16.59; F81 0.24 8.35 17.54; F82 -0.70 8.82 18.47", "the path's end": "Si43 4.12 9.77 13.84; Ge46 1.37 7.02 13.96; Si47 -1.24 9.78 13.92; Si48 1.32 12.20 13.92; Ge50 -2.73 8.23 14.94; Si53 -0.20 5.73 15.17; Ge54 2.32 8.94 15.18; Si55 0.35 10.42 15.55; F78 2.97 8.32 16.69; F79 0.16 11.66 16.56; F81 -1.39 6.76 15.76; F82 -0.17 9.27 16.61"}, "notes_on_the_results": {"doubts": ["By the path's end, Ge50–Si53 parted too. The search didn't ask for that, and the energies include it.", "At the saddle none of the step's own bonds is clearly forming or breaking: each is either well beyond a bond's length or little changed by the unstable mode, in which F81 moves most. So it's either a very loose saddle or that of another motion on the way, such as a group's turning. Values that rest on it are this path's, and a better path may lie lower."]}, "run_times": ["r²SCAN+rVV10 relaxation in VASP, with the learned potential PET-MAD choosing the steps (80 atoms): 667 s on 16 vCPUs (AMD EPYC).", "r²SCAN+rVV10 single point in VASP, after a rough start in RPBE, 11 runs (80 to 82 atoms): 246 to 552 s each on 32 vCPUs (AMD EPYC, Intel Xeon).", "search for the step's paths with the learned potential PET-MAD and D3(BJ), 2 runs (82 atoms): 571 to 4,322 s each on 16 vCPUs (AMD EPYC, Intel Xeon).", "starts for a second search with the learned potential PET-MAD and D3(BJ), 2 runs (82 atoms): 276 to 293 s each on 8 vCPUs (AMD EPYC).", "searches for saddles and their ends with a learned potential, and not DFT, 2 runs (82 atoms): 81 to 149 s each on one shared H100.", "r²SCAN+rVV10 relaxation in VASP, with the learned potential PET-MAD choosing the steps, 7 runs (80 to 82 atoms): 445 to 1,399 s each on 32 vCPUs (AMD EPYC, Intel Xeon).", "r²SCAN+rVV10 relaxation of a molecule in VASP, with the learned potential PET-MAD choosing the steps (2 atoms): 123 s on 8 vCPUs (AMD EPYC).", "r²SCAN+rVV10 single point of a molecule in VASP, after a rough start in RPBE (2 atoms): 95 s on 8 vCPUs (AMD EPYC).", "r²SCAN+rVV10 search for saddles and their ends in VASP, with the learned potential PET-MAD choosing the steps, 2 runs (82 atoms): 33,681 to 40,908 s each on 32 vCPUs (AMD EPYC, Intel Xeon).", "search for the lowest product with the learned potential PET-MAD and D3(BJ) (82 atoms): 182 s on 16 vCPUs (Intel Xeon).", "rev-vdW-DF2 single point of a molecule in VASP, after a rough start in RPBE (2 atoms): 82 s on 8 vCPUs (AMD EPYC).", "RPBE single point of a molecule in VASP, after a rough start in RPBE (2 atoms): 48 s on 8 vCPUs (AMD EPYC).", "HSE06-D3(BJ) single point of a molecule in VASP, after a rough start in RPBE (2 atoms): 30 s on 8 vCPUs (AMD EPYC).", "rev-vdW-DF2 single point in VASP, after a rough start in RPBE, 5 runs (80 to 82 atoms): 208 to 339 s each on 16 vCPUs (AMD EPYC, Intel Xeon).", "RPBE single point in VASP, after a rough start in RPBE, 5 runs (80 to 82 atoms): 196 to 606 s each on 16 vCPUs (AMD EPYC).", "HSE06-D3(BJ) single point in VASP, after a rough start in RPBE, 5 runs (80 to 82 atoms): 992 to 2,033 s each on 32 vCPUs (AMD EPYC).", "r²SCAN+rVV10 force constants by finite differences in VASP, 5 runs (80 to 82 atoms): 4,706 to 7,265 s each on 32 vCPUs (AMD EPYC, Intel Xeon).", "r²SCAN+rVV10 force constants by finite differences in VASP (2 atoms): 323 s on 8 vCPUs (AMD EPYC).", "search for open lines to the bond with the learned potential PET-MAD and D3(BJ) (82 atoms): 629 s on 16 vCPUs (AMD EPYC).", "r²SCAN+rVV10 search for a direct attack in VASP, with the learned potential PET-MAD choosing the steps (82 atoms): 14,955 s on 32 vCPUs (AMD EPYC).", "search for an intact product with the learned potential PET-MAD and D3(BJ) (82 atoms): 236 s on 16 vCPUs (Intel Xeon)."]}